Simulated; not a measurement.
{"formula": "CaMnSe2", "space_group": "R-3m", "property": "lattice thermal conductivity", "of": {"temperature_K": 300}, "method": {"name": "the phonons' Boltzmann equation with three-phonon, four-phonon and isotope scattering but none by spins, and wave-like tunnelling between branches, on forces from r²SCAN", "program": "The DFT code, phono3py 4.13 and FourPhonon 1.3, with our own scripts for the force constants", "known_error": "In our test of r²SCAN near 300 K on 44 crystals that are bonded in three dimensions, it lay typically 13% above single crystals' measured values and 50% above polycrystals', and one in ten was off by a factor of 2. None of those was a metal or a magnet, or held hydrogen."}, "notes": ["The crystal is taken as perfectly ordered, and any mixing of its elements on one kind of site, as in a solid solution, would usually lower the conductivity, and greatly if their masses differ widely.", "The conductivity is a mean over directions, for the perfect lattice as it is at 0 K, whether or not that survives to this temperature.", "The force constants were fitted to the forces in 40 randomly displaced supercells, with Born charges found by perturbation theory with PBEsol+U, on the crystal as relaxed in that, with a U of 3.9 eV on Mn.", "The strongest bonds set the cubic forces' share, which says little of a loosely held atom.", "The carriers' medians are weighted by the heat that each mode carries, and that of the free path needn't be the product of the other two. These medians follow whichever modes still carry the heat, so more scattering can raise them.", "Branches are counted from the lowest at each wavevector.", "The phonons' mesh has 3,249 wavevectors, and a listed mode's share of the heat is that of all its equivalent wavevectors together. The modes nearest Γ also stand for the longer waves that the mesh misses, so their shares, and those of the lowest frequencies, depend on the mesh. The four-phonon rates are sampled at random, so the lifetime and share of a mode that is scattered mostly that way can be far off.", "Tunnelling between branches is in the conductivity, and is left out of the shares of the heat and of the medians.", "The heat capacity and the diffusivity too are the vibrations' alone.", "Wavevectors q are in the reciprocal axes of the conventional cell.", "The remaining notes are on the crystal's structure and ground state.", "r²SCAN can choose the wrong magnetic order, or give one to a crystal that really has none."], "caution": "The crystal's structure or ground state is in some doubt; see the notes after the results.", "values": {"conductivity_W_per_m_K": 2.7, "conductivity_by_axis_W_per_m_K": {"a": 2.5, "b": 2.5, "c": 3.1}, "isotopically_pure_conductivity_W_per_m_K": 2.7, "conductivity_in_100_nm_grains_W_per_m_K": 2.3, "conductivity_by_axis_within_one_100_nm_grain_W_per_m_K": {"a": 2.2, "b": 2.2, "c": 2.4}, "frequency_below_which_heat_is_carried_in_100_nm_grains_cm-1": {"50%": 86, "90%": 150}, "percent_of_heat_by_the_lowest_three_branches_in_100_nm_grains": 55, "lattice_thermal_diffusivity_mm2_per_s": 1.6, "isochoric_heat_capacity_MJ_per_m3_K": 1.73, "heat_carriers": {"median_free_path_nm": 6.5, "median_speed_km_per_s": 2.1, "median_lifetime_ps": 3.2, "percent_of_heat_capacity_that_carries_half_the_heat": 4.5}, "frequency_below_which_heat_is_carried_cm-1": {"50%": 79, "90%": 144}, "percent_of_heat_by_frequency_cm-1": {"0 to 40": 24, "40 to 60": 13, "60 to 80": 14, "80 to 100": 15, "100 to 120": 13, "120 to 140": 9, "140 to 160": 5, "160 to 180": 1, "180 to 200": 2, "over 200": 5}, "percent_of_heat_by_branch": {"1": 23, "2": 18, "3": 22, "4": 10, "5": 7, "6": 5, "7 to 12": 16}, "modes_that_carry_the_most_heat": [{"branch": 2, "at": "q = (1/19, 0, 1/3)", "equivalent_wavevectors": 6, "frequency_cm-1": 20, "speed_km_per_s": 2.6, "lifetime_ps": 86, "percent_of_heat": 3.1}, {"branch": 3, "at": "q = (0, 0, 1/3)", "equivalent_wavevectors": 2, "frequency_cm-1": 27, "speed_km_per_s": 4.7, "lifetime_ps": 59, "percent_of_heat": 3.0}, {"branch": 3, "at": "q = (1/19, 0, 0)", "equivalent_wavevectors": 6, "frequency_cm-1": 24, "speed_km_per_s": 4.7, "lifetime_ps": 20, "percent_of_heat": 2.3}, {"branch": 1, "at": "q = (0, 1/19, 1/3)", "equivalent_wavevectors": 6, "frequency_cm-1": 20, "speed_km_per_s": 2.6, "lifetime_ps": 62, "percent_of_heat": 2.2}, {"branch": 1, "at": "q = (1/19, 1/19, 2/3)", "equivalent_wavevectors": 12, "frequency_cm-1": 37, "speed_km_per_s": 2.4, "lifetime_ps": 43, "percent_of_heat": 1.8}, {"branch": 2, "at": "q = (2/19, 0, 1/3)", "equivalent_wavevectors": 6, "frequency_cm-1": 30, "speed_km_per_s": 2.4, "lifetime_ps": 53, "percent_of_heat": 1.2}, {"branch": 3, "at": "q = (0, 1/19, 1/3)", "equivalent_wavevectors": 6, "frequency_cm-1": 36, "speed_km_per_s": 4.7, "lifetime_ps": 10, "percent_of_heat": 1.2}, {"branch": 1, "at": "q = (1/19, 0, 1/3)", "equivalent_wavevectors": 6, "frequency_cm-1": 20, "speed_km_per_s": 2.6, "lifetime_ps": 27, "percent_of_heat": 1.0}], "heat_capacity_weighted_anharmonic_linewidth_percent_of_frequency": 2.9, "cubic_forces_at_classical_thermal_displacements_percent_of_harmonic": 21, "four_phonon_percent_of_heat_carrying_phonons_scattering": 23, "tunnelling_percent_of_conductivity": 8}, "structure": {"cell": {"a": 4.033, "c": 19.627}, "sites": [["Ca", "3a", 0, 0, 0], ["Mn", "3b", 0, 0, 0.5], ["Se", "6c", 0, 0, 0.2426]], "relaxed_in": "r²SCAN", "starting_structure": "a calculated one from the Materials Project"}, "ground_state": {"method": "r²SCAN", "program": "dft", "energy_above_hull_meV_per_atom": 59, "magnetic_order": "antiferromagnetic"}, "notes_on_the_results": {"notes": ["The forces are those of the antiferromagnetic state that was calculated, at 0 K. Its spins then have less symmetry than the crystal, so the fit averages the force constants over their domains, and misses the harmonic forces by 2.4%. Heat that the spins carry is left out, and so is their scattering of phonons. That scattering would lower the lattice's part, above all where the spins are disordered. In our test at 300 K, MnF₂, MnO and MnTe, and NiO and Fe₂O₃ with a U, came out at 0.7 to 1.4 times their measured conductivities, but Cr₂O₃ at 3.4 times.", "The conductivity would be 36% higher without four-phonon scattering, and 1% higher in the relaxation-time approximation.", "Our own correction for the longest sound waves, which phono3py's mesh samples poorly, gives 6% of the conductivity.", "The grains' walls are taken to scatter every phonon. The conductivity in grains includes 0.20 W/(m K) of tunnelling, which was calculated again with the walls' scattering added to the modes' widths. The values by axis within one grain include tunnelling.", "Tunnelling isn't calculated again for the mean values without four-phonon scattering and with one isotope of each element, but is held at 0.20 W/(m K).", "By the fitted force constants, the lowest optical mode at Γ is 107 cm⁻¹, moving the atoms mostly perpendicular to c, with 77% of its kinetic energy on Mn and 13% on Se; and the lowest mode of the waves that double the cell, at q = (0, 0, 3/2), is 66 cm⁻¹, moving the atoms mostly perpendicular to c, with 61% of its kinetic energy on Mn and 39% on Se. A mode can be low because its atoms are heavy, so these shares needn't show which atom is held most loosely.", "A separate calculation of its harmonic spectrum, by frozen waves, found no imaginary mode at its own wavevectors.", "The remaining notes are on the crystal's structure and ground state.", "Without a U, the gap in r²SCAN of a compound with moments on an open d shell can be several times too narrow."]}, "run_times": {"this_property": ["Drawing of randomly displaced supercells: 1 s on 4 vCPUs (Intel Xeon).", "r²SCAN single point, 44 runs (spin-polarised): from 11 s (48 atoms, 4 k-points) to 2.2 min (80 atoms, 12 k-points) on 16 vCPUs (AMD EPYC), summing to 38 min.", "PBEsol+U single point (16 atoms, 30 k-points, spin-polarised): 18 s on 4 vCPUs (AMD EPYC).", "PBEsol+U single point (16 atoms, 120 k-points, spin-polarised): 13 s on 16 vCPUs (AMD EPYC).", "PBEsol+U relaxation (16 atoms, 30 k-points, spin-polarised, 5 steps): 15 s on 16 vCPUs (AMD EPYC).", "PBEsol+U single point with band energies, 3 runs (16 atoms, 120 k-points, spin-polarised): from 13 s (bands at 11 k-points) to 29 s (bands at 77 k-points) on 16 vCPUs (AMD EPYC), summing to 65 s.", "PBEsol+U DFPT permittivity and Born charges with their ground state (16 atoms, 48 k-points, further k-points of its own for the field's response, spin-polarised): 91 s on 16 vCPUs (AMD EPYC).", "phono3py and FourPhonon, phonon Boltzmann transport with three-phonon scattering and randomly sampled four-phonon processes, after a fit of force constants to given forces (4 atoms, 3,249 three-phonon q-points): 2.8 min on 16 vCPUs (AMD EPYC).", "Together these used 12 vCPU-hours."]}}